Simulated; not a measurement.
{"formula": "FeCoPt", "space_group": "I4mm", "property": "magnetic ground state among collinear orders", "method": {"name": "r²SCAN", "program": "dft", "known_error": "On metals of V to Ni other than oxides and halides in our tests, it told rightly whether a magnet has a net moment or is an antiferromagnet in 82 of 96, made strong magnets' net moments 14% too large on average, and gave moments to 13 of 22 that have no magnetic order. Its competing phases and elements may have used any of our builds. Put on one zero, their energies agreed within 0.13 meV per atom in nine of ten, but about one magnetic run in fifty ended in another state."}, "notes": ["The moments are spins alone, and a site's is that within a sphere whose radius is about 0.4 of its atom's shortest bond.", "The values with spin–orbit coupling rest on a further run, with no atom moved and the spins started along c. All the others leave it out.", "Moments that are too large can reverse the polarisation's sign, as they do in iron.", "r²SCAN puts the magnetic metals Cr, Fe and Co too low in energy beside many of their compounds, so one that has been made can seem unstable, most of all where that element is among its competing phases.", "In our tests r²SCAN made most magnetic metals' net moments too large, a few by over half. A weak moment can be several times too large, and even a large one may not be real."], "caution": "Some of these results are doubtful; see the notes after them.", "values": {"magnetic_order": "ferromagnetic", "kind_of_order_is_decided_in_this_method": true, "net_moment_μB_per_formula_unit": 5.44, "magnetisation_T": 1.64, "site_moments_μB": {"Fe": 3.16, "Co": 2.03, "Pt": 0.42}, "spin_polarisation_at_fermi_level_percent": -58, "with_spin_orbit": {"sizes_of_spin_moments_μB": {"Fe": 3.16, "Co": 2.03, "Pt": 0.41}, "net_spin_moment_μB_per_formula_unit": 5.43}, "without_it_on_the_same_k_points": {"sizes_of_spin_moments_μB": {"Fe": 3.16, "Co": 2.03, "Pt": 0.42}, "net_spin_moment_μB_per_formula_unit": 5.45}, "list_of_orders": [{"order": "parallel spins", "energy_meV_per_magnetic_atom": 0}, {"order": "spins opposed in none of the Co–Fe pairs at 2.41 Å and all at 3.34 Å", "energy_meV_per_magnetic_atom": 36}, {"order": "spins opposed in 1/4 of the Co–Fe pairs at 2.41 Å and none at 3.34 Å", "energy_meV_per_magnetic_atom": 180}, {"order": "spins opposed in half of the Co–Fe pairs at 2.41 Å and all at 3.34 Å", "energy_meV_per_magnetic_atom": 295}, {"order": "spins opposed in all of the Co–Fe pairs at 2.41 Å and none at 3.34 Å (1.1 μB on Co)", "energy_meV_per_magnetic_atom": 465}]}, "structure": {"cell": {"a": 2.902, "c": 9.213}, "sites": [["Fe", "2a", 0, 0, 0], ["Co", "2a", 0, 0, 0.3627], ["Pt", "2a", 0, 0, 0.6786]], "relaxed_in": "r²SCAN", "starting_structure": "a calculated one from the Alexandria database"}, "ground_state": {"method": "r²SCAN", "program": "dft", "energy_above_hull_meV_per_atom": 64}, "notes_on_the_results": {"notes": ["By their coarse meshes of k-points, the list's energies can be several meV off.", "The polarisation is averaged over about 0.1 eV, and is negative since it favours the minority spin.", "This is the lowest state found from 17 collinear starts. The list's distances and energies, per Fe or Co atom, are from rougher runs with fewer k-points, on the structure relaxed from parallel spins. With the two compared states relaxed and with the full k-points, the best other state lies 37 meV per Fe or Co atom higher. The list leaves out further states, from +297 up."]}}